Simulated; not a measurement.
{"formula": "NaWBr6", "space_group": "C2/c", "property": "orbital make-up of the electronic states", "method": {"name": "r²SCAN+U+rVV10 (U = 3 eV on W), with Löwdin's projections of the states", "program": "our DFT code", "known_error": "In our tests on eleven compounds of Cr to Ni, VASP's U, which acts on other orbitals than our DFT code's, gave the d states 1 to 9 points more of the valence edge, in one made the lowest empty state another band's, and moved the d states' centre up by up to 0.4 eV and the anion's p down by up to 0.6 in the five where those were compared, while another choice of orbitals often changes a share by 10 to 60% of itself."}, "notes": ["Our DFT code projects the states on free atoms' orbitals, made orthogonal by Löwdin's method, and our own script averages over energy, so counts and shares are approximate.", "A shell's centre is the mean energy of the middle 80% of its filled states, over all its element's atoms, and its marks are the means around their 10% and 90% points. Its count includes its share of the bonds, so a formally empty shell has one too.", "Energies are from the valence-band top, and states are counted down to −17 eV. A shell may have gaps between its marks, so its centre is a mean and needn't be a level. Weight in a distant band can pull a mark far out, and the centre too.", "The U lowers the filled states of the shell that it acts on and raises the empty ones, so these figures depend on its size.", "The shares of the highest filled and the lowest empty state are means over any states that are degenerate with them. Those within 0.3 eV can differ, since a flatter band nearby can outweigh that state.", "The rest of the states lies in shells that aren't named, such as most elements' outer s, or in no orbital, as between the atoms. Most metals' empty p shells aren't projected on, so their neighbours' counts and shares take in part of that weight.", "These states are calculated without spin–orbit coupling, which would split Br 4p and W 5d.", "The remaining notes are on the crystal's structure and ground state.", "The magnetic orders were compared without spin–orbit coupling, which is strong on W, and can change which is lowest.", "r²SCAN+U+rVV10 can choose the wrong magnetic order, or give one to a crystal that really has none."], "caution": "The crystal's structure or ground state is in some doubt; see the notes after the results.", "structure": {"cell": {"a": 9.81, "b": 9.601, "c": 10.211, "beta": 89.49}, "sites": [["Na", "4e", 0, 0.5107, 0.25], ["W", "4c", 0.25, 0.25, 0], ["Br", "8f", 0.0172, 0.1827, 0.0673], ["Br", "8f", 0.181, 0.5038, -0.001], ["Br", "8f", 0.1844, 0.2266, 0.7636]], "relaxed_in": "r²SCAN+U+rVV10 (U = 3 eV on W)", "starting_structure": "a calculated one from the Alexandria database"}, "values": {"filled_shells": {"W 5d": {"electrons_per_atom": 4.3, "centre_eV": null, "lower_mark_eV": null, "upper_mark_eV": -1.0}, "Br 4p": {"electrons_per_atom": 5.3, "centre_eV": -1.91, "lower_mark_eV": -3.9, "upper_mark_eV": -0.4}}, "shares_within_0.3_eV_of_the_valence_band_top_percent": {"Br 4p": 78, "W 5d": 20, "the rest": 2}, "shares_within_0.3_eV_of_the_conduction_band_bottom_percent": {"W 5d": 65, "Br 4p": 33, "the rest": 2}, "shares_of_the_highest_filled_state_percent": {"Br 4p": 70, "W 5d": 29, "the rest": 1}, "shares_of_the_lowest_empty_state_percent": {"W 5d": 70, "Br 4p": 27, "the rest": 3}}, "ground_state": {"method": "r²SCAN+U+rVV10", "program": "our DFT code", "energy_above_hull_meV_per_atom": 25, "magnetic_order": "antiferromagnetic"}, "notes_on_the_results": {"notes": ["Part of W 5d lies far down, among the s bands, which pull its lower mark down to −8.0 eV, and can pull its centre too, which comes out at −3.46 eV, so neither is given as a value.", "The remaining notes are on the crystal's structure and ground state.", "The electrons with a U may settle in several states, and this is the lowest that a search found in this cell.", "The gap in r²SCAN+U+rVV10 may be too narrow, but a U on Mo or W can also open a gap in a crystal that is really a metal."]}, "run_times": {"this_property": ["Our DFT code, r²SCAN+U+rVV10 single point with density of states (16 atoms, 48 k-points, 384-point k-mesh for the density of states, spin-polarised): 2.8 min on 16 vCPUs (Intel Xeon)."]}}